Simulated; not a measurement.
{"pair": "Hf–Bi", "atomic_numbers": [72, 83], "series": ["Short-range repulsion between Hf and another atom", "Short-range repulsion between Bi and another atom"], "about": "The energy of two neutral atoms as they're pushed together, over that of the separate atoms in the same method. It sets how an ion scatters and slows in plasma etching, sputtering and implantation. Each value is that of the lowest electronic state found with the nuclei at rest. A real collision can be too fast to stay in that state, and can eject electrons, and in a solid the neighbours change the last few eV.", "method": "All-electron calculations in PySCF, spin-unrestricted, with scalar relativity (spin-free X2C), Gaussian nuclei, density fitting and no spin–orbit coupling. The basis is Dyall's uncontracted all-electron triple-zeta one, to which we added even-tempered diffuse functions, and d and f functions in its gaps. It has no counterpoise correction. Of the functionals, r²SCAN is the main one, and only ωB97M-V has a term for dispersion.", "search": "At each distance r²SCAN searched the spins and the numbers of filled σ, π, δ and φ orbitals, in the like double-zeta basis, with real orbitals and the symmetry C2v. It moved one electron at a time, tried the neighbouring distances' configurations and orbitals, and tried opposite spins on the two atoms. The other methods ranked up to twelve of its configurations within 2 eV of its lowest, in that basis. Its own lowest few and each of theirs were then run in the triple-zeta basis, where each method gives its lowest. They all start from r²SCAN's orbitals, so they can miss a state that it puts higher or lacks, as where Hartree–Fock would part the two spins further, or slide into another of the same symmetry. No solution's stability was tested, so one may be a saddle point, and too high. For each free atom, up to eight within 2 eV were run in every method. A d-block atom was also run from every high-spin filling of its s and d orbitals, and of their hybrids. Under about 100 eV, Hartree–Fock then made a like search of its own for the pair, and gives the lower of its two results. MP2 and CCSD(T) weren't run on that search's states.", "correlated_methods": "CCSD(T) is unrestricted MP2 in the triple-zeta basis, plus the difference between CCSD(T) and MP2 in the double-zeta one, without its highest empty orbitals. For the pair it's the lowest over the configurations that are lowest in r²SCAN, ωB97M-V or MP2. A run with an amplitude over 0.6 has broken down, and isn't counted, for the pair or for an atom. CCSD(T) also needs the same Hartree–Fock determinant in both bases. So under 100 eV it isn't given where a jump in the difference between their MP2 correlation energies suggests otherwise, as at about 0.2% of points. MP2 and CCSD(T) correlate the outer 39 of the 155 electrons, and are given only at distances where a gap still lies between those and the rest. In MP2 tests of four heavy pairs that freeze shallow shells, that raised the repulsion by up to 4% at 20 to 110 eV, and by up to 16% at a few eV.", "formulas": "ZBL, Kr–C and Molière aren't calculations of this pair. They're the general screened Coulomb formulas that simulators of sputtering and implantation use, with the last two on Firsov's screening length, as in SDTrimSP's manual (Mutzke et al., report IPP 2019-02).", "numerical_checks": "A sample of 89 pairs was searched again, about twice as widely. Atoms with open d shells are the hardest to search, and there is one such atom in 39 of those pairs, and two in 14. Of the sample's 1845 distances, the second search was over 0.05 eV lower at 5 (at worst by 0.08 eV, for Mg–La at 2.2 Å, or 4% of its energy of 2.11 eV), and the first at 4 (at worst by 0.12 eV, for Br–Zr at 2 Å, or 7.1% of its energy of -1.67 eV). At 24 test geometries of 12 pairs, a much finer grid, exact integrals on the same density, and dropping fewer nearly dependent functions each moved r²SCAN's repulsion by at most 0.004 eV, and at most 0.7%.", "lab_check": "This sort of pair hasn't been checked against measurements, which we have only for pairs of noble gases. Pairs of noble gases missed our check against 26 curves of 14 pairs, which were fitted to the scattering of fast beams between 1954 and 1974, and mostly come from one review (Leonas, Sov. Phys. Usp. 15, 266 (1973)). At the middles of those curves, from 0.4 to 78 eV, r²SCAN's closest approach is off by a mean 5.4% (the mark was 5%, the signed mean is +3.7% and the worst 13%), CCSD(T)'s by 5.4% and the ZBL formula's by 9.7%. In its changes between pairs, of a mean 0.61 Å, r²SCAN is off by 21% (the mark was a third), with the right sign in 219 of the 222 over 0.1 Å.", "doubts": ["All the methods lack spin–orbit coupling, which is strong in Bi and Hf. In rough tests of six pairs with W, Pt, Pb or Bi (smeared r²SCAN without spin, in the double-zeta basis), it raised the repulsion by 8 to 48% at 2 to 5 eV, and moved it by up to 5% near 35 eV, and by at most 0.6% over 200 eV. So the last few eV are probably too low, and the free atom's spin needn't be the real one's."], "free_atoms_in_r²SCAN": {"Hf": {"spin": 2, "highest_filled_level_eV": -3.78}, "Bi": {"spin": 3, "highest_filled_level_eV": -5.56}}, "energies_eV": [{"distance_Å": 0.45, "r²SCAN": 7882.3, "LDA": 7862.5, "PBE0": 7876.3, "ωB97M-V": 7881.3, "Hartree–Fock": 7887.1, "ZBL": 9125.3, "Kr–C": 7443.6, "Molière": 9571.6}, {"distance_Å": 0.5, "r²SCAN": 5495.9, "LDA": 5479.7, "PBE0": 5490.9, "ωB97M-V": 5494.9, "Hartree–Fock": 5498.5, "ZBL": 6530.4, "Kr–C": 5238.0, "Molière": 6921.9}, {"distance_Å": 0.6, "r²SCAN": 2827.3, "LDA": 2816.4, "PBE0": 2824.3, "ωB97M-V": 2827.2, "Hartree–Fock": 2828.9, "ZBL": 3526.2, "Kr–C": 2736.5, "Molière": 3733.9}, {"distance_Å": 0.7, "r²SCAN": 1571.8, "LDA": 1563.4, "PBE0": 1570.0, "ωB97M-V": 1572.2, "Hartree–Fock": 1575.1, "ZBL": 2008.0, "Kr–C": 1506.8, "Molière": 2074.3}, {"distance_Å": 0.8, "r²SCAN": 914.6, "LDA": 908.0, "PBE0": 913.7, "ωB97M-V": 915.5, "Hartree–Fock": 919.4, "ZBL": 1190.3, "Kr–C": 860.5, "Molière": 1176.8}, {"distance_Å": 0.9, "r²SCAN": 553.1, "LDA": 547.6, "PBE0": 552.6, "ωB97M-V": 554.0, "Hartree–Fock": 558.6, "ZBL": 728.9, "Kr–C": 504.1, "Molière": 678.3}, {"distance_Å": 1.0, "r²SCAN": 347.0, "LDA": 342.4, "PBE0": 346.8, "ωB97M-V": 347.9, "Hartree–Fock": 352.6, "ZBL": 459.0, "Kr–C": 300.9, "Molière": 395.8}, {"distance_Å": 1.1, "r²SCAN": 224.2, "LDA": 220.2, "PBE0": 224.2, "ωB97M-V": 225.3, "Hartree–Fock": 229.4, "MP2": 223.1, "CCSD(T)": 225.2, "ZBL": 296.2, "Kr–C": 182.1, "Molière": 233.3}, {"distance_Å": 1.2, "r²SCAN": 147.5, "LDA": 144.0, "PBE0": 147.6, "ωB97M-V": 148.6, "Hartree–Fock": 152.7, "MP2": 146.8, "CCSD(T)": 148.6, "ZBL": 195.4, "Kr–C": 111.4, "Molière": 138.7}, {"distance_Å": 1.3, "r²SCAN": 98.13, "LDA": 95.0, "PBE0": 98.22, "ωB97M-V": 99.1, "Hartree–Fock": 103.1, "MP2": 97.51, "CCSD(T)": 99.21, "ZBL": 131.6, "Kr–C": 68.67, "Molière": 83.02}, {"distance_Å": 1.4, "r²SCAN": 65.69, "LDA": 62.94, "PBE0": 65.84, "ωB97M-V": 66.61, "Hartree–Fock": 70.38, "MP2": 65.14, "CCSD(T)": 66.69, "ZBL": 90.16, "Kr–C": 42.63, "Molière": 49.99}, {"distance_Å": 1.5, "r²SCAN": 44.01, "LDA": 41.29, "PBE0": 44.17, "ωB97M-V": 44.56, "Hartree–Fock": 48.57, "MP2": 43.34, "CCSD(T)": 44.51, "ZBL": 62.78, "Kr–C": 26.61, "Molière": 30.25}, {"distance_Å": 1.6, "r²SCAN": 29.25, "LDA": 26.8, "PBE0": 29.39, "ωB97M-V": 29.76, "Hartree–Fock": 33.66, "MP2": 28.67, "CCSD(T)": 29.71, "ZBL": 44.34, "Kr–C": 16.69, "Molière": 18.39}, {"distance_Å": 1.8, "r²SCAN": 12.11, "LDA": 9.898, "PBE0": 12.14, "ωB97M-V": 12.41, "Hartree–Fock": 15.99, "MP2": 11.51, "CCSD(T)": 12.37, "ZBL": 22.92, "Kr–C": 6.646, "Molière": 6.873}, {"distance_Å": 2.0, "r²SCAN": 3.586, "LDA": 1.558, "PBE0": 3.486, "ωB97M-V": 3.764, "Hartree–Fock": 6.963, "MP2": 3.01, "CCSD(T)": 3.591, "ZBL": 12.3, "Kr–C": 2.68, "Molière": 2.601}, {"distance_Å": 2.2, "r²SCAN": -0.388, "LDA": -2.201, "PBE0": -0.489, "ωB97M-V": -0.161, "Hartree–Fock": 2.717, "MP2": -0.775, "CCSD(T)": -0.435, "ZBL": 6.778, "Kr–C": 1.091, "Molière": 0.994}, {"distance_Å": 2.4, "r²SCAN": -1.932, "LDA": -3.607, "PBE0": -2.017, "ωB97M-V": -1.633, "Hartree–Fock": 1.002, "MP2": -1.925, "CCSD(T)": -1.991, "ZBL": 3.811, "Kr–C": 0.448, "Molière": 0.383}], "closest_approach": {"about": "The turning point of a head-on collision with that energy in the centre-of-mass frame, by interpolating each method's energies.", "values": [{"energy_eV": 1, "distance_Å": {"r²SCAN": 2.108, "LDA": 2.021, "PBE0": 2.103, "ωB97M-V": 2.119, "MP2": 2.081, "CCSD(T)": 2.107, "ZBL": 2.883, "Kr–C": 2.22, "Molière": 2.199}, "formulas'_errors_in_%_of_r²SCAN's_distance": {"ZBL": 36.8, "Kr–C": 5.3, "Molière": 4.3}, "of_the_methods_but_Hartree–Fock": {"spread_in_%_of_r²SCAN's_distance": 4.6, "against_ZBL": "all stop the atoms closer together"}}, {"energy_eV": 3, "distance_Å": {"r²SCAN": 2.021, "LDA": 1.952, "PBE0": 2.017, "ωB97M-V": 2.028, "Hartree–Fock": 2.179, "MP2": 2.0, "CCSD(T)": 2.021, "ZBL": 2.485, "Kr–C": 1.975, "Molière": 1.97}, "formulas'_errors_in_%_of_r²SCAN's_distance": {"ZBL": 22.9, "Kr–C": -2.3, "Molière": -2.5}, "of_the_methods_but_Hartree–Fock": {"spread_in_%_of_r²SCAN's_distance": 3.8, "against_ZBL": "all stop the atoms closer together"}}, {"energy_eV": 10, "distance_Å": {"r²SCAN": 1.838, "LDA": 1.798, "PBE0": 1.838, "ωB97M-V": 1.843, "Hartree–Fock": 1.916, "MP2": 1.826, "CCSD(T)": 1.842, "ZBL": 2.069, "Kr–C": 1.711, "Molière": 1.723}, "formulas'_errors_in_%_of_r²SCAN's_distance": {"ZBL": 12.6, "Kr–C": -6.9, "Molière": -6.2}, "of_the_methods_but_Hartree–Fock": {"spread_in_%_of_r²SCAN's_distance": 2.4, "against_ZBL": "all stop the atoms closer together"}}, {"energy_eV": 30, "distance_Å": {"r²SCAN": 1.594, "LDA": 1.574, "PBE0": 1.595, "ωB97M-V": 1.598, "Hartree–Fock": 1.631, "MP2": 1.589, "CCSD(T)": 1.598, "ZBL": 1.717, "Kr–C": 1.474, "Molière": 1.502}, "formulas'_errors_in_%_of_r²SCAN's_distance": {"ZBL": 7.7, "Kr–C": -7.5, "Molière": -5.8}, "of_the_methods_but_Hartree–Fock": {"spread_in_%_of_r²SCAN's_distance": 1.5, "against_ZBL": "all stop the atoms closer together"}}, {"energy_eV": 100, "distance_Å": {"r²SCAN": 1.295, "LDA": 1.288, "PBE0": 1.296, "ωB97M-V": 1.298, "Hartree–Fock": 1.308, "MP2": 1.294, "CCSD(T)": 1.298, "ZBL": 1.372, "Kr–C": 1.222, "Molière": 1.264}, "formulas'_errors_in_%_of_r²SCAN's_distance": {"ZBL": 5.9, "Kr–C": -5.7, "Molière": -2.5}, "of_the_methods_but_Hartree–Fock": {"spread_in_%_of_r²SCAN's_distance": 0.8, "against_ZBL": "all stop the atoms closer together"}}, {"energy_eV": 300, "distance_Å": {"r²SCAN": 1.033, "LDA": 1.029, "PBE0": 1.033, "ωB97M-V": 1.033, "Hartree–Fock": 1.037, "ZBL": 1.097, "Kr–C": 1.001, "Molière": 1.052}, "formulas'_errors_in_%_of_r²SCAN's_distance": {"ZBL": 6.2, "Kr–C": -3.1, "Molière": 1.9}, "of_the_methods_but_Hartree–Fock": {"spread_in_%_of_r²SCAN's_distance": 0.4, "against_ZBL": "all stop the atoms closer together"}}, {"energy_eV": 1000, "distance_Å": {"r²SCAN": 0.783, "LDA": 0.782, "PBE0": 0.783, "ωB97M-V": 0.783, "Hartree–Fock": 0.784, "ZBL": 0.835, "Kr–C": 0.773, "Molière": 0.829}, "formulas'_errors_in_%_of_r²SCAN's_distance": {"ZBL": 6.6, "Kr–C": -1.3, "Molière": 5.9}, "of_the_methods_but_Hartree–Fock": {"spread_in_%_of_r²SCAN's_distance": 0.2, "against_ZBL": "all stop the atoms closer together"}}, {"energy_eV": 3000, "distance_Å": {"r²SCAN": 0.591, "LDA": 0.59, "PBE0": 0.59, "ωB97M-V": 0.591, "Hartree–Fock": 0.591, "ZBL": 0.628, "Kr–C": 0.585, "Molière": 0.637}, "formulas'_errors_in_%_of_r²SCAN's_distance": {"ZBL": 6.3, "Kr–C": -0.9, "Molière": 7.8}, "of_the_methods_but_Hartree–Fock": {"spread_in_%_of_r²SCAN's_distance": 0.1, "against_ZBL": "all stop the atoms closer together"}}]}, "momentum_transfer_cross_section": {"about": "The classical scattering integral of 1 − cos θ over the impact area, at that energy in the centre-of-mass frame, by our own quadrature. A calculated curve counts only where it's positive, so the pair's attraction is left out. The nuclear stopping is the energy that the moving atom loses to one at rest, integrated over the impact area, and so is that area times half its loss in a head-on collision. It's for the elements' mean masses, and leaves out electronic stopping.", "values": [{"energy_eV": 100, "area_Å²": {"r²SCAN": 6.05, "LDA": 5.97, "PBE0": 6.06, "ωB97M-V": 6.08, "MP2": 6.04, "CCSD(T)": 6.08, "ZBL": 6.74, "Kr–C": 5.24, "Molière": 5.54}, "formulas'_errors_in_%_of_r²SCAN's_area": {"ZBL": 11.4, "Kr–C": -13.5, "Molière": -8.5}, "nuclear_stopping": {"Hf on Bi": {"energy_in_the_laboratory_eV": 185, "eV_Å²": {"r²SCAN": 558.0, "ZBL": 621.0}}, "Bi on Hf": {"energy_in_the_laboratory_eV": 217, "eV_Å²": {"r²SCAN": 653.0, "ZBL": 727.0}}}}, {"energy_eV": 300, "area_Å²": {"r²SCAN": 3.92, "LDA": 3.9, "PBE0": 3.92, "ωB97M-V": 3.93, "ZBL": 4.37, "Kr–C": 3.59, "Molière": 3.92}, "formulas'_errors_in_%_of_r²SCAN's_area": {"ZBL": 11.4, "Kr–C": -8.5, "Molière": -0.2}, "nuclear_stopping": {"Hf on Bi": {"energy_in_the_laboratory_eV": 556, "eV_Å²": {"r²SCAN": 1080.0, "ZBL": 1210.0}}, "Bi on Hf": {"energy_in_the_laboratory_eV": 651, "eV_Å²": {"r²SCAN": 1270.0, "ZBL": 1410.0}}}}, {"energy_eV": 1000, "area_Å²": {"r²SCAN": 2.29, "LDA": 2.28, "PBE0": 2.29, "ωB97M-V": 2.29, "ZBL": 2.59, "Kr–C": 2.21, "Molière": 2.51}, "formulas'_errors_in_%_of_r²SCAN's_area": {"ZBL": 13.2, "Kr–C": -3.6, "Molière": 9.5}, "nuclear_stopping": {"Hf on Bi": {"energy_in_the_laboratory_eV": 1854, "eV_Å²": {"r²SCAN": 2110.0, "ZBL": 2390.0}}, "Bi on Hf": {"energy_in_the_laboratory_eV": 2171, "eV_Å²": {"r²SCAN": 2470.0, "ZBL": 2790.0}}}}, {"energy_eV": 3000, "area_Å²": {"r²SCAN": 1.33, "LDA": 1.33, "PBE0": 1.33, "ωB97M-V": 1.33, "ZBL": 1.51, "Kr–C": 1.31, "Molière": 1.54}, "formulas'_errors_in_%_of_r²SCAN's_area": {"ZBL": 13.4, "Kr–C": -1.7, "Molière": 15.4}, "nuclear_stopping": {"Hf on Bi": {"energy_in_the_laboratory_eV": 5562, "eV_Å²": {"r²SCAN": 3680.0, "ZBL": 4170.0}}, "Bi on Hf": {"energy_in_the_laboratory_eV": 6512, "eV_Å²": {"r²SCAN": 4310.0, "ZBL": 4890.0}}}}]}, "electronic_states": {"about": "In r²SCAN. The screening is the energy as a share of the bare nuclei's repulsion. The spin is the excess of electrons with one spin over those with the other, or 2S. Where S² is well over S(S + 1), the determinant mixes several spin states, and its spin needn't be the true ground state's. Other methods' spins are given where their lowest configuration's differs. A dipole is positive if the second atom's end is. The next configuration's energy is over the lowest's, and is given only where one that was run lies within 1 eV. It has to differ in its numbers of σ, π, δ or φ electrons, or of doubly filled orbitals.", "values": [{"distance_Å": 0.45, "screening": 0.0412, "electrons": "50 σ, 64 π, 32 δ, 9 φ", "spin": 1, "S²": 0.75, "highest_filled_level_eV": -2.08, "dipole_D": -2.77, "next_configuration_eV": 0.74, "starts_tried": 14}, {"distance_Å": 0.5, "screening": 0.0319, "electrons": "51 σ, 64 π, 32 δ, 8 φ", "spin": 1, "S²": 0.75, "highest_filled_level_eV": -3.51, "dipole_D": -2.39, "next_configuration_eV": 0.28, "starts_tried": 19}, {"distance_Å": 0.6, "screening": 0.0197, "electrons": "52 σ, 64 π, 31 δ, 8 φ", "spin": 1, "S²": 0.76, "highest_filled_level_eV": -4.5, "dipole_D": -5.77, "next_configuration_eV": 0.21, "starts_tried": 19}, {"distance_Å": 0.7, "screening": 0.0128, "electrons": "52 σ, 64 π, 31 δ, 8 φ", "spin": 1, "S²": 0.75, "highest_filled_level_eV": -5.11, "dipole_D": -5.5, "next_configuration_eV": 0.63, "starts_tried": 14}, {"distance_Å": 0.8, "screening": 0.0085, "electrons": "52 σ, 64 π, 31 δ, 8 φ", "spin": 1, "S²": 0.75, "highest_filled_level_eV": -4.87, "dipole_D": -4.87, "next_configuration_eV": 0.93, "starts_tried": 15}, {"distance_Å": 0.9, "screening": 0.00578, "electrons": "52 σ, 64 π, 31 δ, 8 φ", "spin": 1, "S²": 0.75, "highest_filled_level_eV": -4.51, "dipole_D": -4.74, "starts_tried": 17}, {"distance_Å": 1.0, "screening": 0.00403, "electrons": "52 σ, 64 π, 31 δ, 8 φ", "spin": 1, "S²": 0.75, "highest_filled_level_eV": -4.09, "dipole_D": -4.8, "spin_in_other_methods": {"Hartree–Fock": 3}, "next_configuration_eV": 0.37, "starts_tried": 16}, {"distance_Å": 1.1, "screening": 0.00287, "electrons": "53 σ, 64 π, 30 δ, 8 φ", "spin": 3, "S²": 3.76, "highest_filled_level_eV": -4.94, "dipole_D": -1.7, "next_configuration_eV": 0.43, "starts_tried": 16}, {"distance_Å": 1.2, "screening": 0.00206, "electrons": "53 σ, 64 π, 30 δ, 8 φ", "spin": 3, "S²": 3.76, "highest_filled_level_eV": -5.06, "dipole_D": -2.16, "starts_tried": 45}, {"distance_Å": 1.3, "screening": 0.00148, "electrons": "53 σ, 64 π, 30 δ, 8 φ", "spin": 3, "S²": 3.76, "highest_filled_level_eV": -4.79, "dipole_D": -2.35, "starts_tried": 47}, {"distance_Å": 1.4, "screening": 0.00107, "electrons": "53 σ, 64 π, 30 δ, 8 φ", "spin": 3, "S²": 3.77, "highest_filled_level_eV": -4.12, "dipole_D": -2.25, "next_configuration_eV": 0.14, "starts_tried": 49}, {"distance_Å": 1.5, "screening": 0.000767, "electrons": "54 σ, 64 π, 29 δ, 8 φ", "spin": 1, "S²": 1.2, "highest_filled_level_eV": -4.43, "dipole_D": -0.73, "spin_in_other_methods": {"Hartree–Fock": 3}, "next_configuration_eV": 0.2, "starts_tried": 50}, {"distance_Å": 1.6, "screening": 0.000544, "electrons": "54 σ, 64 π, 29 δ, 8 φ", "spin": 1, "S²": 0.96, "highest_filled_level_eV": -4.43, "dipole_D": -0.27, "next_configuration_eV": 0.65, "starts_tried": 39}, {"distance_Å": 1.8, "screening": 0.000253, "electrons": "55 σ, 64 π, 28 δ, 8 φ", "spin": 1, "S²": 1.14, "highest_filled_level_eV": -4.17, "dipole_D": -1.76, "next_configuration_eV": 0.05, "starts_tried": 49}, {"distance_Å": 2.0, "screening": 8.34e-05, "electrons": "55 σ, 64 π, 28 δ, 8 φ", "spin": 1, "S²": 0.84, "highest_filled_level_eV": -4.43, "dipole_D": -2.65, "next_configuration_eV": 0.36, "starts_tried": 43}, {"distance_Å": 2.2, "screening": -9.91e-06, "electrons": "55 σ, 64 π, 28 δ, 8 φ", "spin": 1, "S²": 0.77, "highest_filled_level_eV": -4.53, "dipole_D": -3.44, "next_configuration_eV": 0.5, "starts_tried": 37}, {"distance_Å": 2.4, "screening": -5.39e-05, "electrons": "55 σ, 64 π, 28 δ, 8 φ", "spin": 1, "S²": 0.79, "highest_filled_level_eV": -4.62, "dipole_D": -3.85, "next_configuration_eV": 0.48, "starts_tried": 37}]}, "convergence_with_the_basis": [{"distance_Å": 0.6, "r²SCAN_eV": {"double_zeta": 2864.5, "triple_zeta": 2827.3, "quadruple_zeta": 2819.6}, "triple_over_quadruple_in_%": 0.3}, {"distance_Å": 1.0, "r²SCAN_eV": {"double_zeta": 356.9, "triple_zeta": 347.0, "quadruple_zeta": 344.2}, "triple_over_quadruple_in_%": 0.8}, {"distance_Å": 1.6, "r²SCAN_eV": {"double_zeta": 29.69, "triple_zeta": 29.25, "quadruple_zeta": 28.88}, "triple_over_quadruple_in_%": 1.2}, {"distance_Å": 2.0, "r²SCAN_eV": {"double_zeta": 3.61, "triple_zeta": 3.586, "quadruple_zeta": 3.525}, "triple_over_quadruple_in_%": 1.7}], "against_VASP": {"about": "How close VASP's PAW files can come. These are other runs than those above: r²SCAN without spin and with Fermi smearing of 0.3 eV, for the pair and its atoms, so that both codes treat spin and occupations alike. The values are free energies. VASP had its PBE-made files, a cubic box of 11 Å and the stated cutoff. Its error is against PySCF with all electrons, and includes those of its frozen cores, its overlapping spheres, its cutoff and its box, and that of PySCF's basis. The box's reached 3.5% in tests with Cs, at 3 eV. VASP's error is given as a percentage only where the all-electron repulsion is over 3 eV. A null is a run that didn't converge or finish, as VASP's may not where its spheres overlap far.", "values": [{"distance_Å": 1.2, "all_electrons_eV": 147.2, "VASP_eV": {"Hf and Bi at 400 eV": 38.86, "Hf_pv and Bi_d at 400 eV": 105.1, "Hf_sv_GW and Bi_sv_GW at 900 eV": 155.9}, "error_in_%": {"Hf and Bi at 400 eV": -73.6, "Hf_pv and Bi_d at 400 eV": -28.5, "Hf_sv_GW and Bi_sv_GW at 900 eV": 5.9}}, {"distance_Å": 1.3, "all_electrons_eV": 97.82, "VASP_eV": {"Hf and Bi at 400 eV": 31.64, "Hf_pv and Bi_d at 400 eV": 73.78, "Hf_sv_GW and Bi_sv_GW at 900 eV": 103.7}, "error_in_%": {"Hf and Bi at 400 eV": -67.7, "Hf_pv and Bi_d at 400 eV": -24.6, "Hf_sv_GW and Bi_sv_GW at 900 eV": 6.0}}, {"distance_Å": 1.4, "all_electrons_eV": 65.06, "VASP_eV": {"Hf and Bi at 400 eV": 25.32, "Hf_pv and Bi_d at 400 eV": 51.78, "Hf_sv_GW and Bi_sv_GW at 900 eV": 68.69}, "error_in_%": {"Hf and Bi at 400 eV": -61.1, "Hf_pv and Bi_d at 400 eV": -20.4, "Hf_sv_GW and Bi_sv_GW at 900 eV": 5.6}}, {"distance_Å": 1.5, "all_electrons_eV": 43.11, "VASP_eV": {"Hf and Bi at 400 eV": 19.84, "Hf_pv and Bi_d at 400 eV": 36.27, "Hf_sv_GW and Bi_sv_GW at 900 eV": 45.15}, "error_in_%": {"Hf and Bi at 400 eV": -54.0, "Hf_pv and Bi_d at 400 eV": -15.9, "Hf_sv_GW and Bi_sv_GW at 900 eV": 4.7}}, {"distance_Å": 1.6, "all_electrons_eV": 28.33, "VASP_eV": {"Hf and Bi at 400 eV": 15.08, "Hf_pv and Bi_d at 400 eV": 25.07, "Hf_sv_GW and Bi_sv_GW at 900 eV": 29.41}, "error_in_%": {"Hf and Bi at 400 eV": -46.8, "Hf_pv and Bi_d at 400 eV": -11.5, "Hf_sv_GW and Bi_sv_GW at 900 eV": 3.8}}, {"distance_Å": 1.8, "all_electrons_eV": 11.03, "VASP_eV": {"Hf and Bi at 400 eV": 7.117, "Hf_pv and Bi_d at 400 eV": 10.34, "Hf_sv_GW and Bi_sv_GW at 900 eV": 11.31}, "error_in_%": {"Hf and Bi at 400 eV": -35.5, "Hf_pv and Bi_d at 400 eV": -6.3, "Hf_sv_GW and Bi_sv_GW at 900 eV": 2.5}}, {"distance_Å": 2.0, "all_electrons_eV": 2.489, "VASP_eV": {"Hf and Bi at 400 eV": 1.302, "Hf_pv and Bi_d at 400 eV": 2.323, "Hf_sv_GW and Bi_sv_GW at 900 eV": 2.521}}, {"distance_Å": 2.2, "all_electrons_eV": -1.489, "VASP_eV": {"Hf and Bi at 400 eV": -1.863, "Hf_pv and Bi_d at 400 eV": -1.535, "Hf_sv_GW and Bi_sv_GW at 900 eV": -1.5}}, {"distance_Å": 2.4, "all_electrons_eV": -3.075, "VASP_eV": {"Hf and Bi at 400 eV": -3.164, "Hf_pv and Bi_d at 400 eV": -3.076, "Hf_sv_GW and Bi_sv_GW at 900 eV": -3.074}}]}, "run_times": ["a free atom's levels in PySCF, in r²SCAN and then Hartree–Fock, to choose its frozen core, 2 runs (1 atoms): 11 to 20 s each on 16 vCPUs (AMD EPYC, Intel Xeon).", "all-electron runs of a free atom in PySCF: a search of its configurations in r²SCAN, and then LDA, PBE0, ωB97M-V, Hartree–Fock, MP2 and CCSD(T), 2 runs (1 atoms): 89 to 657 s each on 16 vCPUs (AMD EPYC).", "all-electron runs of the pair at each distance in PySCF: a search of its configurations in r²SCAN, and then LDA, PBE0, ωB97M-V, Hartree–Fock, MP2 and CCSD(T) (2 atoms): 18,299 s on 32 vCPUs (AMD EPYC).", "a search of the pair's configurations, in all-electron Hartree–Fock in PySCF (2 atoms): 7,933 s on 32 vCPUs (AMD EPYC).", "all-electron runs of a free atom in PySCF, from each high-spin filling of its s and d orbitals: r²SCAN, LDA, PBE0, ωB97M-V, Hartree–Fock, MP2 and CCSD(T) (1 atoms): 282 s on 16 vCPUs (AMD EPYC).", "all-electron r²SCAN single points without spin in PySCF, of the pair and its atoms (2 atoms): 736 s on 16 vCPUs (AMD EPYC)."]}